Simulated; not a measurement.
{"formula": "Ca2Ga3Al5", "space_group": "P-4m2", "property": "optical response and colour of a metal", "method": {"name": "r²SCAN", "program": "dft", "known_error": "In our tests on 21 metals, its reflectance near 633 nm missed the measured one by 4 percentage points in the median, but by 19 to 28 in copper, TiN and AuAl₂, and in an earlier test by 38 in VN."}, "notes": ["The spectrum is that of independent particles, without local fields or spin–orbit coupling. The free electrons' damping isn't calculated, but taken as 0.1 eV. The transitions between bands are smeared by 0.1 eV, and their lifetimes, which would smooth peaks and dips, are left out.", "A reflectance is a flat surface's at normal incidence, and the colour is that of its mirror reflection in daylight. They and ε are means over polarisations. The film is free-standing and has that mean ε, and the sunlight is AM1.5G. The sphere is far smaller than the wavelength, and a value for a range is a mean over photon energy.", "The lowest plasmon is taken as the first energy at which ε₁ rises through zero with an ε₂ under 2, or under 5 if that zero is sharp. The strongest peak of energy loss can lie far higher. Over 8 eV ε₁ often grazes zero, so the plasmon can be many eV wide, and another zero could have counted. Its energy hasn't been tested against measurement."], "structure": {"cell": {"a": 4.302, "c": 10.985}, "sites": [["Ca", "2g", 0, 0.5, 0.2458], ["Ga", "1a", 0, 0, 0], ["Ga", "2g", 0, 0.5, 0.8662], ["Al", "1b", 0.5, 0.5, 0], ["Al", "1c", 0.5, 0.5, 0.5], ["Al", "1d", 0, 0, 0.5], ["Al", "2g", 0, 0.5, 0.64]], "relaxed_in": "r²SCAN", "starting_structure": "a calculated one from the Alexandria database"}, "values": {"unscreened_plasma_energy_of_free_electrons_eV": 4.62, "least_unscreened_plasma_energy_over_polarisations_eV": 2.61, "polarisation_of_plasmon_and_onset": "across c", "lowest_plasmon_eV": 13.55, "interband_onset_eV": null, "reflectance_percent": {"450 nm": 64, "550 nm": 60, "633 nm": 60, "650 nm": 59}, "permittivity_at_633_nm": {"ε1": 7.2, "ε2": 35}, "interband_ε2": {"0.5 eV": 27, "0.75 eV": 16, "1 eV": 15, "1.25 eV": 24, "1.5 eV": 25, "2 eV": 34, "3 eV": 25, "5 eV": 4.6}, "colour_CIELAB": {"L*": 82, "a*": 0, "b*": -3, "C*": 3}, "sunlight_absorbed_by_an_opaque_piece_percent": 39, "daylight_through_a_10_nm_film_percent": 13, "width_of_hyperbolic_range_eV": 0.24, "absorption_of_a_small_sphere_in_water_um2_per_um3": {"400 to 700 nm": 8.8, "700 to 1350 nm": 4.6}, "mean_interband_ε2_from_800_to_2500_nm": 20}, "ground_state": {"method": "r²SCAN", "program": "dft", "energy_above_hull_meV_per_atom": 44, "magnetic_order": "none"}, "notes_on_the_results": {"notes": ["The free electrons' plasma energy is 4.62 eV (5.4 across c and 2.6 along c). The plasmon is given for light polarised across c, where the crystal conducts best. That polarisation's ε₁ first rises through zero at 1.40 eV, but with an ε₂ of 23 that is too damped to count as a plasmon. The lowest zero that is sharp, or has little loss, is the plasmon at 13.55 eV.", "Up to 8 eV, the mean ε₂ of the transitions between bands has a local peak of 34 at 2.0 eV. For light polarised across c, the ε₂ of the transitions between bands is already over 1 at 0.3 eV, the lowest energy that is looked at, so no onset is given. A clear window, in which it stays under 1 just above the plasmon, is looked for only where the plasmon lies under 5 eV.", "At 633 nm, depending on the polarisation, it reflects 58% across c and 62% along c, a contrast of 4 points.", "The absorption of a small sphere of it in water has no strong, clear peak between 0.5 and 5 eV, but rises to 75 μm² per μm³ by 5 eV. The sphere's plasmon needs ε₁ near −3.5 and a small ε₂.", "From 0.67 eV to 0.91 eV the crystal is hyperbolic: ε₁ is negative for one polarisation and positive for another, and in both larger in size than ε₂. The loss matters least at 0.73 eV, where ε is −46 + 27i across c and 15 + 8.9i along c. Its lower end is set by the positive ε₁, and just beyond it ε is 8.8 + 9.6i along c. Its upper end is set by the negative ε₁, and just beyond it ε is −21 + 21i across c.", "The remaining notes are on the crystal's structure and ground state.", "Another structure of this formula, one from Alexandria in space group Ibam, lies 24 meV per atom below the crystal."]}, "run_times": {"this_property": ["r²SCAN single point with independent-particle optics (10 atoms, 294 k-points, 147-point k-mesh for the optics, 108 bands, k·p interpolation between the k-points): 73 s on 4 vCPUs (AMD EPYC)."]}}